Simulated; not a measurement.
{"title": "Electromigration barriers: the Cu vacancy on Cu(331)", "crystal": {"formula": "Cu", "structure": "fcc", "space group": "Fm-3m (225)", "r²SCAN conventional cell's edges in Å, and its angles": [3.576, 3.576, 3.576, 90.0, 90.0, 90.0]}, "face": "An ideal cut, bare and relaxed, with no search for a reconstruction.", "method": "Plane-wave PAW DFT, in a periodic slab of 77 atoms, 8.1 Å thick, with its lowest layers held, about 15 Å of vacuum and a dipole correction, at the perfect crystal's lattice at 0 K, with no spin–orbit coupling or zero-point energy. The learned potential PET-MAD proposed the starting structures, and gives none of the values. Structures and vibrations are r²SCAN's, without spin, with 0.25 eV of Gaussian smearing and k-points about 0.20 Å⁻¹ apart. Energies are single points on an interpolated mesh that is twice as fine, extrapolated from 0.15 eV of smearing to none, each with a search for lower electronic and magnetic states at 0.30 Å⁻¹. PBEsol and RPBE take those structures, scaled to their own volumes of the crystal. The smooth cutoff's middle is 450 eV in r²SCAN and 360 eV in the others.", "lab_check": "This method missed its lab check. The main method differed from 11 measured barriers of a metal's own adatom, on faces of Al, Cu, Ir, Rh and W, by 22% on average (9 too high), and gave no value for 1 more. Our limit for passing is 20%. Vacancies, formation energies and compounds' faces are unchecked.", "our_tests": "In r²SCAN, on pure metals, larger slabs moved 47 defects' easiest barriers on average by 5% of their mean size (0.29 eV at most, and 8 by over 10%), their formation energies by 10% (0.22 eV, and 22), and 39 activation energies by 4% (0.28 eV, and 7). Denser k-points moved barriers and activation energies by under 1% on average, and δD's prefactor by up to twofold. Compounds' faces weren't tested so. A search can miss a lower form or route. ", "about": "As this defect travels it carries 1 Cu atom the other way. A migration barrier is the highest saddle of the lowest route found on which the defect advances without end, over the lowest form that has the same atoms, which needn't lie on that route. How much it carries depends on its number too, so the activation energy adds its formation energy, with atoms taken from or given to the bulk. δD is its number per area in equilibrium, with its vibrations' entropy, times its diffusion coefficient and an atom's volume, on a terrace with no steps or thermal expansion. Neither δD nor the activation energy is given where it forms for under 0.15 eV in this slab, since a face with so cheap a defect wouldn't stay as it was cut. Rates are from classical harmonic transition-state theory, with the forms in equilibrium with each other, and are poor for barriers under about 0.15 eV. All methods use r²SCAN's vibrations of all the free atoms, in which any mode under 0.5 THz counts as that, but for a saddle's unstable one. Diffusion is that of a walk on the listed hops. A hop with no prefactor of its own takes that of r²SCAN's limiting one, and a form with no vibrations of its own takes the entropy of r²SCAN's lowest. The walk's count of parallel paths can be threefold off. The temperatures stand for a working chip, an accelerated test and the hottest step in making its wiring, at zero pressure. The current's force isn't calculated here. Lengths are in Å, volumes in Å³, charges in e and moments in μB. Bader charges are rough, and are left out where the program found their basins unstable.", "search": {"about": "The potential tried hops of near atoms into an empty site, and of two in a chain where one alone fell back. The defect had to stay within about 5 Å across, with at most three further misplaced atoms or empty sites, and no deeper than 1.6 Å. That width left out its displaced neighbours. A second search, from another seed, went on from the first. It sought no saddle over 7 eV. r²SCAN screened the likely hops by single points, and refined the lowest routes by climbing-image elastic bands.", "on the potential": {"forms": 3, "elastic bands": 44}, "in r²SCAN": {"single points": 12, "relaxations": 3, "elastic bands": 6}}, "formation energy of its lowest form, eV": {"r²SCAN": 0.3, "PBEsol": 0.31, "RPBE": 0.24, "spread": "0.07 eV, or 24% of their mean size"}, "supercell": [[8.8493, 5.5105, 0.0], [-8.8493, 5.5105, 0.0], [0.0, 0.0, 23.0]], "top layers of the clean face, in r²SCAN": {"Cu": {"mean Bader charge": -0.02}}, "forms, with energies over each method's lowest": [{"form": 1, "energy, eV": {"r²SCAN": 0.0, "PBEsol": 0.0, "RPBE": 0.0}, "in r²SCAN": {"parts": [{"part": "Cu vacancy", "site's depth under the top": 0.0, "neighbours": {"Cu": "1 at 2.34, 2 at 2.44, 2 at 2.49, 2 at 2.59"}, "neighbours in the perfect cell": {"Cu": "1 at 2.42, 2 at 2.46, 2 at 2.48, 2 at 2.53"}}], "structure": {"elements, in order": "Cu76", "positions": [[3.7926, 3.7703, 6.5], [-3.7926, 7.2506, 7.3203], [5.0567, 5.2204, 8.1406], [3.7926, 3.1903, 8.9609], [-3.7926, 6.6706, 9.7812], [-2.5284, 9.2808, 6.5], [-1.2642, 7.2506, 7.3203], [7.5851, 5.2204, 8.1406], [-2.5284, 8.7008, 8.9609], [-1.2642, 6.6706, 9.7812], [0.0, 9.2808, 6.5], [1.2642, 7.2506, 7.3203], [-7.5851, 5.2204, 8.1406], [0.0, 8.7008, 8.9609], [1.2642, 6.6706, 9.7812], [1.2642, 3.7703, 6.5], [2.5284, 1.7401, 7.3203], [2.5284, 5.2204, 8.1406], [1.2642, 3.1903, 8.9609], [-6.3209, 6.6706, 9.7812], [2.5284, 9.2808, 6.5], [3.7926, 7.2506, 7.3203], [-5.0567, 5.2204, 8.1406], [2.5284, 8.7008, 8.9609], [3.7926, 6.6706, 9.7812], [-3.7926, 3.7703, 6.5], [-2.5284, 1.7401, 7.3203], [-2.5284, 5.2204, 8.1406], [-3.7926, 3.1903, 8.9609], [6.3209, 6.6706, 9.7812], [-1.2642, 3.7703, 6.5], [0.0, 1.7401, 7.3203], [0.0, 5.2204, 8.1406], [-1.2642, 3.1903, 8.9609], [0.0, 1.1601, 9.7812], [5.0549, 4.6294, 10.5957], [3.7871, 2.6027, 11.4061], [-3.802, 6.0804, 12.21], [5.0528, 4.0232, 13.076], [-5.0484, 7.5261, 13.829], [-1.264, 10.1476, 10.5932], [-2.5273, 8.1227, 11.4067], [-1.2595, 6.0871, 12.2048], [-1.269, 9.5301, 13.0705], [-2.522, 7.55, 13.8621], [-3.7324, 5.5283, 14.5331], [1.269, 10.1528, 10.5981], [0.0023, 8.1268, 11.4073], [1.2651, 6.0809, 12.2061], [1.2723, 9.5586, 13.0799], [0.0101, 7.5595, 13.8583], [-1.24, 5.5333, 14.5581], [2.5284, 4.6293, 10.5988], [1.2697, 2.6025, 11.4062], [-6.3207, 6.059, 12.2919], [2.5285, 4.01, 13.0869], [1.2562, 2.0153, 13.8291], [-0.0595, 0.0179, 14.534], [-5.0615, 4.6423, 10.598], [2.5284, 8.1301, 11.4116], [3.7916, 6.0809, 12.206], [-5.0661, 4.0479, 13.0795], [2.5283, 7.5497, 13.8439], [1.2694, 5.5353, 14.5576], [-2.5285, 4.6371, 10.5931], [-3.7948, 2.6162, 11.4071], [6.3163, 6.0872, 12.2048], [-2.5234, 4.0194, 13.0702], [5.0465, 7.5598, 13.8582], [3.7876, 5.5353, 14.5575], [0.0019, 4.6293, 10.5957], [-1.2651, 2.612, 11.4067], [0.0097, 0.5698, 12.2104], [0.0043, 4.023, 13.076], [-1.2704, 2.0395, 13.862], [6.297, 5.5336, 14.558]]}}}, {"form": 2, "energy, eV": {"r²SCAN": 0.54, "PBEsol": 0.58, "RPBE": 0.44}, "in r²SCAN": {"parts": [{"part": "Cu vacancy", "site's depth under the top": 0.7}]}}, {"form": 3, "energy, eV": {"r²SCAN": 0.9, "PBEsol": 0.97, "RPBE": 0.77}, "in r²SCAN": {"parts": [{"part": "Cu vacancy", "site's depth under the top": 1.5}]}}], "hops, with energies likewise": [{"hop": 1, "from form": 1, "to form": 1, "moves": ["Cu goes 2.65 Å, from Cu's site to Cu's site"], "saddle, eV": {"r²SCAN": 0.62, "PBEsol": 0.64, "RPBE": 0.53}, "r²SCAN Vineyard prefactor from form 1, THz": 7.2}, {"hop": 2, "from form": 2, "to form": 1, "moves": ["Cu goes 2.48 Å, from Cu's site to Cu's site"], "saddle, eV": {"r²SCAN": 0.85, "PBEsol": 0.89, "RPBE": 0.71}}, {"hop": 3, "from form": 1, "to form": 3, "moves": ["Cu goes 2.33 Å, from Cu's site to Cu's site"], "saddle, eV": {"r²SCAN": 1.0, "PBEsol": 1.05, "RPBE": 0.87}}, {"hop": 4, "from form": 1, "to form": 2, "moves": ["Cu goes 2.45 Å, from Cu's site to Cu's site", "Cu goes 2.42 Å, from Cu's site to Cu's site"], "saddle, eV": {"r²SCAN": 1.29, "PBEsol": 1.36, "RPBE": 1.11}, "r²SCAN Vineyard prefactor from form 1, THz": 290.0, "note": "To within 0.15 Å, its saddle is also that of hop 5, and they share its rate in the diffusion."}, {"hop": 5, "from form": 2, "to form": 3, "moves": ["Cu goes 2.41 Å, from Cu's site to Cu's site"], "saddle, eV": {"r²SCAN": 1.29, "PBEsol": 1.36, "RPBE": 1.11}, "r²SCAN Vineyard prefactor from form 1, THz": 280.0, "note": "To within 0.15 Å, its saddle is also that of hop 4, and they share its rate in the diffusion."}], "directions": {"along [-110]": {"the hops in one period of r²SCAN's route, each in some orientation and sense": [1], "limiting hop": {"r²SCAN": 1, "PBEsol": 1, "RPBE": 1}, "migration barrier, eV": {"r²SCAN": 0.62, "PBEsol": 0.64, "RPBE": 0.53, "spread": "0.11 eV, or 18% of their mean size"}, "activation energy, with its formation, eV": {"r²SCAN": 0.92, "PBEsol": 0.95, "RPBE": 0.77, "spread": "0.18 eV, or 20% of their mean size"}, "rates": {"r²SCAN unstable mode, i THz": 2.4, "r²SCAN Vineyard prefactor from form 1, in the fixed cell, THz": 7.2, "log10 of the passages over one such saddle each way, per second, over the number of defects in the lowest form": {"100 °C": {"r²SCAN": 4.5, "PBEsol": 4.2, "RPBE": 5.7, "spread": 1.5}, "300 °C": {"r²SCAN": 7.4, "PBEsol": 7.2, "RPBE": 8.2, "spread": 1.0}, "400 °C": {"r²SCAN": 8.2, "PBEsol": 8.1, "RPBE": 8.9, "spread": 0.8}}}, "log10 of the defect's own diffusion coefficient at 300 °C, in cm²/s": {"r²SCAN": -7.8, "PBEsol": -8.0, "RPBE": -7.0}, "log10 of δD, in cm³/s": {"100 °C": {"r²SCAN": -22.7, "PBEsol": -23.1, "RPBE": -20.8, "spread": 2.3}, "300 °C": {"r²SCAN": -18.4, "PBEsol": -18.7, "RPBE": -17.1, "spread": 1.6}, "400 °C": {"r²SCAN": -17.2, "PBEsol": -17.4, "RPBE": -16.1, "spread": 1.3}}, "limiting saddle, in r²SCAN": {"moving atoms": [{"element": "Cu", "off the straight line": 0.05, "neighbours": {"Cu": "1 at 2.28, 1 at 2.30, 2 at 2.54"}, "Bader charge": 0.06}], "structure": {"elements, in order": "Cu76", "positions": [[3.7926, 3.7703, 6.5], [-3.7926, 7.2506, 7.3203], [5.0567, 5.2204, 8.1406], [3.7926, 3.1903, 8.9609], [-3.7926, 6.6706, 9.7812], [-2.5284, 9.2808, 6.5], [-1.2642, 7.2506, 7.3203], [7.5851, 5.2204, 8.1406], [-2.5284, 8.7008, 8.9609], [-1.2642, 6.6706, 9.7812], [0.0, 9.2808, 6.5], [1.2642, 7.2506, 7.3203], [-7.5851, 5.2204, 8.1406], [0.0, 8.7008, 8.9609], [1.2642, 6.6706, 9.7812], [1.2642, 3.7703, 6.5], [2.5284, 1.7401, 7.3203], [2.5284, 5.2204, 8.1406], [1.2642, 3.1903, 8.9609], [-6.3209, 6.6706, 9.7812], [2.5284, 9.2808, 6.5], [3.7926, 7.2506, 7.3203], [-5.0567, 5.2204, 8.1406], [2.5284, 8.7008, 8.9609], [3.7926, 6.6706, 9.7812], [-3.7926, 3.7703, 6.5], [-2.5284, 1.7401, 7.3203], [-2.5284, 5.2204, 8.1406], [-3.7926, 3.1903, 8.9609], [6.3209, 6.6706, 9.7812], [-1.2642, 3.7703, 6.5], [0.0, 1.7401, 7.3203], [0.0, 5.2204, 8.1406], [-1.2642, 3.1903, 8.9609], [0.0, 1.1601, 9.7812], [5.0601, 4.6374, 10.5847], [3.7926, 2.6112, 11.3907], [-3.8188, 6.066, 12.3416], [5.0957, 4.0862, 13.032], [-5.0566, 7.7704, 13.8199], [-1.2603, 10.1444, 10.5982], [-2.5361, 8.112, 11.4132], [-1.291, 6.0884, 12.2178], [-1.2451, 9.5339, 13.0803], [-2.5518, 7.5493, 13.8608], [-5.0564, 5.5707, 14.4994], [1.2781, 10.1603, 10.6144], [-0.0031, 8.1332, 11.4115], [1.239, 6.0949, 12.2014], [1.3016, 9.5513, 13.1103], [-0.0031, 7.5597, 13.8683], [-1.2435, 5.5431, 14.5427], [2.525, 4.6374, 10.5847], [1.2721, 2.6016, 11.4132], [-6.2944, 6.066, 12.3417], [2.4896, 4.0862, 13.032], [1.2878, 2.0388, 13.8608], [-0.0203, 0.0326, 14.5427], [-5.0567, 4.6541, 10.5889], [2.5023, 8.1042, 11.3761], [3.7926, 6.0991, 12.1935], [-5.0566, 3.8967, 12.9453], [2.5234, 7.5139, 13.8514], [1.2527, 5.5312, 14.5698], [-2.5422, 4.6499, 10.6144], [-3.7663, 2.5938, 11.3762], [6.3463, 6.0949, 12.2014], [-2.5655, 4.0408, 13.1104], [5.0619, 7.5139, 13.8514], [3.7927, 5.4954, 14.5529], [-0.0039, 4.6339, 10.5982], [-1.2609, 2.6227, 11.4115], [0.027, 0.578, 12.2179], [-0.0188, 4.0234, 13.0803], [-1.2608, 2.0492, 13.8683], [6.3327, 5.5312, 14.5698]]}}}, "across [-110]": {"the hops in one period of r²SCAN's route, each in some orientation and sense": [4, 2], "limiting hop": {"r²SCAN": 4, "PBEsol": 4, "RPBE": 4}, "migration barrier, eV": {"r²SCAN": 1.29, "PBEsol": 1.36, "RPBE": 1.11, "spread": "0.24 eV, or 19% of their mean size"}, "activation energy, with its formation, eV": {"r²SCAN": 1.59, "PBEsol": 1.67, "RPBE": 1.36, "spread": "0.31 eV, or 20% of their mean size"}, "rates": {"r²SCAN unstable mode, i THz": 1.9, "r²SCAN Vineyard prefactor from form 1, in the fixed cell, THz": 290.0, "log10 of the passages over one such saddle each way, per second, over the number of defects in the lowest form": {"100 °C": {"r²SCAN": -3.0, "PBEsol": -3.9, "RPBE": -0.6, "spread": 3.3}, "300 °C": {"r²SCAN": 3.1, "PBEsol": 2.5, "RPBE": 4.7, "spread": 2.2}, "400 °C": {"r²SCAN": 4.8, "PBEsol": 4.3, "RPBE": 6.1, "spread": 1.8}}}, "log10 of the defect's own diffusion coefficient at 300 °C, in cm²/s": {"r²SCAN": -11.1, "PBEsol": -11.7, "RPBE": -9.6}, "log10 of δD, in cm³/s": {"100 °C": {"r²SCAN": -29.2, "PBEsol": -30.2, "RPBE": -26.0, "spread": 4.2}, "300 °C": {"r²SCAN": -21.7, "PBEsol": -22.4, "RPBE": -19.6, "spread": 2.8}, "400 °C": {"r²SCAN": -19.6, "PBEsol": -20.2, "RPBE": -17.9, "spread": 2.3}}, "limiting saddle, in r²SCAN": {"moving atoms": [{"element": "Cu", "off the straight line": 0.26, "neighbours": {"Cu": "1 at 2.32, 1 at 2.38, 1 at 2.46, 1 at 2.55, 1 at 2.73, 1 at 2.87, 1 at 2.93"}, "Bader charge": 0.05}, {"element": "Cu", "off the straight line": 0.18, "neighbours": {"Cu": "1 at 2.36, 2 at 2.40, 1 at 2.60, 1 at 2.73, 1 at 2.77, 1 at 2.81"}, "Bader charge": 0.0}], "structure": {"elements, in order": "Cu76", "positions": [[3.7926, 3.7703, 6.5], [-3.7926, 7.2506, 7.3203], [5.0567, 5.2204, 8.1406], [3.7926, 3.1903, 8.9609], [-3.7926, 6.6706, 9.7812], [-2.5284, 9.2808, 6.5], [-1.2642, 7.2506, 7.3203], [7.5851, 5.2204, 8.1406], [-2.5284, 8.7008, 8.9609], [-1.2642, 6.6706, 9.7812], [0.0, 9.2808, 6.5], [1.2642, 7.2506, 7.3203], [-7.5851, 5.2204, 8.1406], [0.0, 8.7008, 8.9609], [1.2642, 6.6706, 9.7812], [1.2642, 3.7703, 6.5], [2.5284, 1.7401, 7.3203], [2.5284, 5.2204, 8.1406], [1.2642, 3.1903, 8.9609], [-6.3209, 6.6706, 9.7812], [2.5284, 9.2808, 6.5], [3.7926, 7.2506, 7.3203], [-5.0567, 5.2204, 8.1406], [2.5284, 8.7008, 8.9609], [3.7926, 6.6706, 9.7812], [-3.7926, 3.7703, 6.5], [-2.5284, 1.7401, 7.3203], [-2.5284, 5.2204, 8.1406], [-3.7926, 3.1903, 8.9609], [6.3209, 6.6706, 9.7812], [-1.2642, 3.7703, 6.5], [0.0, 1.7401, 7.3203], [0.0, 5.2204, 8.1406], [-1.2642, 3.1903, 8.9609], [0.0, 1.1601, 9.7812], [5.0456, 4.6322, 10.6006], [3.772, 2.609, 11.4163], [-3.7648, 6.0805, 12.2011], [4.9821, 3.9871, 13.0944], [-5.1112, 7.4403, 13.8453], [-1.2707, 10.1463, 10.5722], [-2.5507, 8.1104, 11.3898], [-1.2197, 6.1303, 12.2353], [-1.3916, 9.5247, 12.9949], [-2.5596, 7.5374, 13.8529], [-3.8071, 5.4813, 14.5438], [1.2667, 10.1365, 10.5842], [-0.0151, 8.1533, 11.4008], [1.2674, 6.1713, 12.2232], [2.3077, 10.5859, 14.3634], [0.6281, 8.5236, 13.744], [-1.2577, 5.5802, 14.5532], [2.519, 4.634, 10.6208], [1.2645, 2.5943, 11.4365], [-6.3034, 6.0343, 12.1829], [2.4901, 4.0204, 13.1363], [1.2717, 1.8889, 13.8465], [-0.0735, -0.1623, 14.4986], [-5.0466, 4.6279, 10.5734], [2.507, 8.1609, 11.443], [3.792, 6.0891, 12.2195], [-4.943, 4.012, 12.9908], [2.7523, 7.6167, 13.9025], [1.2412, 5.7629, 14.5154], [-2.5064, 4.6363, 10.6012], [-3.7673, 2.602, 11.3922], [6.3158, 6.0811, 12.1973], [-2.4474, 4.0256, 13.0834], [5.1656, 7.5463, 13.866], [3.7944, 5.5385, 14.5787], [0.012, 4.6364, 10.6225], [-1.239, 2.604, 11.4202], [0.0179, 0.5062, 12.1971], [0.0415, 4.0405, 13.1335], [-1.205, 1.9759, 13.848], [6.2906, 5.4824, 14.5531]]}}}}, "repeated in a wider and thicker slab of 180 sites, with no vibrations": {"formation energy, eV": {"r²SCAN": 0.35, "PBEsol": 0.36, "RPBE": 0.28}, "migration barrier, eV": {"along [-110]": {"r²SCAN": 0.63, "PBEsol": 0.65, "RPBE": 0.54}, "across [-110]": {"r²SCAN": 1.26, "PBEsol": 1.32, "RPBE": 1.09}}}, "for reference, copper's vacancy on (111), calculated alike": {"migration barrier, eV": {"r²SCAN": 0.74, "PBEsol": 0.75, "RPBE": 0.63}, "activation energy, with its formation, eV": {"r²SCAN": 1.61, "PBEsol": 1.68, "RPBE": 1.35}}, "run_times": ["r²SCAN relaxation of the crystal, and its stresses in each functional, in the DFT code (1 atoms): 13 s on 16 vCPUs (AMD EPYC).", "r²SCAN relaxation of the clean face in the DFT code, 2 runs (11 to 15 atoms): 23 to 46 s each on 16 vCPUs (AMD EPYC, Intel Xeon).", "r²SCAN relaxation, 4 runs (76 to 180 atoms): 72 to 172 s each on 16 vCPUs (AMD EPYC, Intel Xeon).", "r²SCAN single point, with a search for lower electronic states, in the DFT code, 2 runs (76 to 77 atoms): 895 to 1,052 s each on 16 vCPUs (Intel Xeon).", "PBEsol single point, with a search for lower electronic states, in the DFT code, 16 runs (76 to 179 atoms): 13 to 22 s each on one H100.", "RPBE single point, with a search for lower electronic states, in the DFT code, 16 runs (76 to 180 atoms): 14 to 30 s each on one H100.", "r²SCAN vibrations in the DFT code (77 atoms): 58 s on one H100.", "search for forms and paths on a learned potential, 3 runs (76 to 179 atoms): 294 to 649 s each on 16 vCPUs (AMD EPYC).", "r²SCAN single points on proposed structures in the DFT code, 2 runs (76 atoms): 445 to 786 s each on 16 vCPUs (Intel Xeon).", "r²SCAN climbing-image elastic band in the DFT code, 6 runs (76 to 179 atoms): 29 to 52 s each on one H100.", "r²SCAN relaxation, 5 runs (76 to 179 atoms): 11 to 17 s each on one H100.", "r²SCAN climbing-image elastic band in the DFT code, 5 runs (76 to 179 atoms): 1,009 to 3,072 s each on 16 vCPUs (AMD EPYC, Intel Xeon).", "r²SCAN single point, with a search for lower electronic states, in the DFT code, 14 runs (76 to 179 atoms): 20 to 40 s each on one H100.", "r²SCAN vibrations, for some of the atoms, in the DFT code, 5 runs (76 atoms): 110 to 161 s each on one H100.", "RPBE single point, with a search for lower electronic states, in the DFT code (76 atoms): 401 s on 16 vCPUs (Intel Xeon).", "r²SCAN vibrations, for some of the atoms, in the DFT code, 5 runs (76 atoms): 3,360 to 8,934 s each on 16 vCPUs (AMD EPYC, Intel Xeon).", "r²SCAN single point, with a search for lower electronic states, in the DFT code, in which at least one calculation stopped for want of memory (180 atoms): 558 s on 16 vCPUs (AMD EPYC).", "r²SCAN single point, with a search for lower electronic states, in the DFT code (180 atoms): 427 s on 32 vCPUs (AMD EPYC).", "PBEsol single point, with a search for lower electronic states, in the DFT code (180 atoms): 364 s on 16 vCPUs (AMD EPYC).", "RPBE single point, with a search for lower electronic states, in the DFT code, in which at least one calculation stopped for want of memory (180 atoms): 403 s on 16 vCPUs (Intel Xeon).", "r²SCAN single points on proposed structures in the DFT code, 3 runs (179 atoms): 9 to 24 s each on one H100."]}